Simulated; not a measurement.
{"formula": "K4Ce3AgS8", "space_group": "R-3m", "property": "plasma frequency and Fermi velocity", "method": {"name": "r²SCAN+rVV10", "program": "The DFT code and BoltzTraP2 26.3.1", "known_error": "In our tests on 28 metals, its plasma frequencies missed the measured ones by 13% in the median and were mostly too high, most of all in the magnets Fe and FeSn, at 1.7 and 2.6 times the measured."}, "notes": ["BoltzTraP2 interpolated the bands from 146 irreducible k-points. The sums over the Fermi surface are at 300 K, without spin–orbit coupling. The plasma frequency is Drude's, unscreened. All electrons are taken to have one mean free path λ, which isn't calculated. Correlations that make electrons heavier are left out.", "These are the figures of the magnetic order that is given, and can change much with that order.", "Where Ce's 4f states lie at the Fermi level, their correlation can make the real velocity and plasma frequency far lower.", "The remaining notes are on the crystal's structure and ground state.", "r²SCAN leaves the 4f electron of trivalent Ce at the Fermi level, which can make an insulator a metal. A partly filled 4f shell has several states in r²SCAN, and a calculation can end in one that is up to 0.1 eV per atom above the lowest.", "r²SCAN+rVV10 can give a metal moments that are too large, or that the real one lacks, and can choose the wrong order."], "caution": "Some of these results are doubtful; see the notes after them.", "values": {"plasma_frequency_eV": 0.13, "rms_fermi_velocity_1e5_m_per_s": 0.11, "resistivity_times_mean_free_path_1e-16_ohm_m2": 382, "lowest_plasma_frequency_eV": 0.02, "highest_plasma_frequency_eV": 0.16, "resistivity_times_mean_free_path_along_best_axis_1e-16_ohm_m2": 258, "resistivity_times_mean_free_path_along_worst_axis_1e-16_ohm_m2": null, "spin_polarisation_of_current_percent": 100}, "structure": {"cell": {"a": 8.187, "c": 21.75}, "sites": [["K", "3a", 0, 0, 0], ["K", "9e", 0.5, 0, 0], ["Ag", "3b", 0, 0, 0.5], ["Ce", "9d", 0.5, 0, 0.5], ["S", "6c", 0, 0, 0.2368], ["S", "18h", 0.1608, 0.8392, 0.0983]], "relaxed_in": "r²SCAN+rVV10", "starting_structure": "a calculated one from the Alexandria database"}, "ground_state": {"method": "r²SCAN+rVV10", "program": "dft", "energy_above_hull_meV_per_atom": 43, "magnetic_order": "ferromagnetic", "kind_of_order_is_decided_in_this_method": false}, "notes_on_the_results": {"notes": ["The plasma frequency is 0.16 eV in the ab plane and 0.02 along c, with a root mean square of 0.13.", "The resistivity times λ is 258 × 10⁻¹⁶ Ω m² in the ab plane and 9500 along c, with a harmonic mean of 382. A product of over 999 isn't given as a value, since it is only rough, and the k-mesh's noise can make it far too low.", "The mean plasma frequency is 0.13 eV for the majority spin and 0.00 eV for the minority spin, which add in squares. In these sums the two spins have 1.30 and 0.00 states per eV and atom. With one relaxation time, the current's spin polarisation is 100%, in favour of the majority spin.", "A plasma frequency under 0.2 eV may be mostly the k-mesh's noise.", "The remaining notes are on the crystal's structure and ground state.", "The magnetic order is undecided, since the lowest states are too close to rank with confidence.", "The ground state's Fermi level lies less than 0.1 eV below a gap of about 0.4 eV, with 2 holes between them for every 16 atoms."]}, "run_times": {"this_property": ["r²SCAN+rVV10 single point with band energies, 5 runs (16 atoms, 8×8×8 k-mesh, spin-polarised): from 53 s (bands at 32 k-points) to 3.9 min (bands at 320 k-points) on 16 vCPUs (Intel Xeon), summing to 11 min.", "BoltzTraP2, band interpolation and Boltzmann transport, 3 runs (16 atoms, 10 bands): from 3 s (32 irreducible k-points) to 4 s (65 irreducible k-points) on 4 vCPUs (Intel Xeon), summing to 10 s.", "Together these used 2.9 vCPU-hours."]}}